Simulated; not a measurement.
{"material": "amorphous SiO₂/largely crystalline HfO₂ with an oxide layer of 75% Sn and 25% Li", "family": "dipole layers between amorphous silica and largely crystalline hafnia", "design": {"dopant": "Sn", "codopant": "Li", "share": 25}, "added_cations_1e14_per_cm2": {"Li": 1.81, "Sn": 5.44}, "method": "Learned potentials made this structure. NEP89 quenched the two films, and PET-MAD relaxed them, and then, with every mass set to 25 u, melted the middle of the stack at 5000 K, held it at 3200 K for 4.5 ps, cooled it to 1400 K in 9 ps and then to 100 K, and relaxed it. r²SCAN at 500 eV (PAW, Γ point, dipole correction) then relaxed it for up to 12 steps, towards 0.12 eV/Å. Atoms tagged 0 stayed where the potentials put them, and those tagged 2 moved as one body. The undoped stacks' and crystalline oxides' values were calculated beforehand in the DFT code, with the same PAW files. A threshold shift is the vacuum step of a blank, which is the same stack with a layer of HfO₂, less this stack's.", "check_against_measurements": "This method missed its check: for six elements, differences between mean shifts were 0.32 V off, where 0.25 was allowed and predicting no change gives 0.44. That supports a large change's direction, and not its size. The other quantities are unchecked. No measured shift was compared for Li. No measured shift was compared for Sn.", "limits": "There is no silicon channel, gate metal or fixed charge, and the layer was put at the interface by hand. The potentials have no explicit long-range electrostatics. PET-MAD's energies favour large dipoles more than r²SCAN's do, so it probably exaggerates differences between layers. The slab's free faces can set its gap. The melt's height is fixed by an assumed volume for each oxide, which the added thickness mostly repeats.", "note": "This is one small glass. Its step scatters from glass to glass by 0.6 to 1.2 V, depending on the layer, so only the mean of many is a prediction. A state's shares are as the DFT code divides it among the atoms, and another division would give other shares.", "zero_of_the_shifts": "The blank only adds HfO₂ to HfO₂, which should shift nothing, yet its vacuum step lies 0.26 ± 0.05 V from that of the stack with no layer, for an unknown cause. So the zero of these shifts is unsure by about that much, and those from the blank were mostly more negative than the measured ones.", "threshold_shift_of_all_cells_V": {"mean": -0.307, "standard_error": 0.076, "cells": 122, "mean_from_the_stack_with_no_layer": -0.059}, "r2SCAN": {"vacuum_step_hafnia_less_silica_eV": -0.247, "slab_gap_eV": 2.509, "highest_filled_state_shares": {"O": 0.96, "Si": 0.0, "Hf": 0.04, "Sn": 0.0, "Li": 0.0}, "lowest_empty_state_shares": {"O": 0.6, "Si": 0.05, "Hf": 0.02, "Sn": 0.32, "Li": 0.01}, "threshold_shift_V": -1.122, "largest_force_left_eV_per_angstrom": 0.523, "dopants": {"Li": {"effective_coordination_number": 2.88, "oxygen_bond_angstrom": 1.912, "share_of_its_oxygens_on_Si": 0.33, "share_of_its_oxygens_on_Hf": 1.0}, "Sn": {"effective_coordination_number": 4.79, "oxygen_bond_angstrom": 2.011, "share_of_its_oxygens_on_Si": 0.56, "share_of_its_oxygens_on_Hf": 0.56}}, "Si_O_Si_bridges": 36, "oxygens_on_one_Si": 24, "O_O_bonds": 0}, "structure_from_the_learned_potentials": {"cell_angstrom": [10.5, 10.5, 29.0], "elements": "O O Si O O O O Si Si O O Si O O O Si O O Si Si Si O O Si O O O Si O O Si Si O O O O O Si Si O O O Si Si O O Si O O Si O O O O O O O O O Si O Si Si O O O O Si Si O O Si Hf O O O Hf Hf O O O Hf O Hf O Hf Hf O O Hf Hf O O O O Hf O O O O Hf Hf O Hf Hf O O O O O O O O O Hf Hf Hf Hf O O O O O Hf O O Hf O O O O Hf O O O Hf Hf O O O Hf O O O O O Sn Sn O Sn Li O O O Sn O Li O O O Sn O O O Sn", "tags": "100010111010110001101101111100110011101101010001000101011110010100001000112212121111212222222122211212122112112211121222122111111112122211221221111111111111111111111", "positions_angstrom": [[9.864, 1.059, 11.464], [0.514, 7.755, 8.104], [7.578, 5.099, 6.143], [5.448, 2.96, 7.497], [10.218, 9.11, 10.414], [6.96, 9.418, 5.926], [8.008, 7.715, 11.276], [6.482, 2.451, 12.091], [2.756, 0.472, 9.542], [1.35, 4.02, 5.558], [0.127, 9.25, 20.015], [0.034, 3.964, 6.543], [1.412, 1.19, 9.975], [2.305, 0.912, 12.881], [3.249, 5.728, 5.789], [6.077, 6.374, 8.396], [7.47, 6.648, 5.569], [9.971, 6.477, 9.979], [9.539, 0.103, 10.213], [3.808, 7.034, 6.553], [2.747, 4.775, 10.484], [4.358, 6.235, 14.483], [5.039, 7.69, 5.724], [9.082, 2.332, 13.922], [4.659, 9.91, 13.191], [6.21, 1.503, 10.766], [1.611, 3.802, 11.132], [5.026, 2.518, 14.724], [6.71, 7.757, 7.829], [0.316, 5.029, 7.734], [6.578, 0.109, 9.91], [3.319, 10.226, 12.366], [4.504, 6.445, 7.927], [2.979, 3.756, 7.63], [8.014, 2.506, 12.687], [3.579, 10.442, 10.824], [6.203, 4.063, 11.86], [4.164, 3.02, 8.454], [9.613, 7.699, 11.007], [4.906, 0.058, 17.714], [4.05, 3.232, 5.306], [1.978, 5.845, 9.502], [5.555, 2.891, 5.89], [4.08, 9.662, 16.65], [9.461, 0.794, 8.737], [3.743, 1.508, 8.862], [9.966, 0.881, 7.207], [8.009, 10.255, 10.478], [0.534, 10.145, 6.895], [2.902, 4.169, 6.038], [2.411, 9.718, 8.634], [6.111, 6.477, 10.002], [6.595, 4.036, 5.378], [5.53, 4.116, 14.634], [0.008, 2.388, 6.93], [10.33, 10.04, 17.622], [5.603, 7.288, 12.392], [3.398, 5.564, 11.752], [5.86, 9.166, 10.365], [0.559, 6.25, 8.745], [9.084, 4.483, 5.977], [8.029, 6.904, 16.205], [1.488, 8.949, 7.548], [4.024, 3.94, 9.816], [8.576, 0.774, 6.397], [6.12, 1.372, 5.715], [6.996, 5.216, 7.678], [7.029, 0.372, 6.651], [6.412, 7.751, 10.992], [2.605, 8.134, 6.662], [6.599, 0.377, 8.276], [6.583, 7.89, 6.205], [1.528, 2.432, 18.451], [5.326, 2.058, 19.322], [6.437, 5.479, 23.686], [1.518, 0.231, 21.88], [4.3, 3.957, 19.46], [2.629, 8.978, 22.162], [8.111, 5.418, 19.999], [9.295, 3.729, 21.682], [0.232, 2.291, 13.597], [5.501, 5.516, 16.366], [5.883, 1.846, 15.896], [9.082, 3.571, 19.548], [3.995, 1.981, 23.65], [1.82, 1.351, 15.01], [0.043, 0.228, 23.267], [4.048, 0.232, 21.686], [9.244, 1.981, 23.642], [2.632, 1.981, 22.171], [7.879, 5.478, 22.158], [9.242, 5.484, 23.638], [6.439, 8.974, 23.687], [5.7, 4.013, 17.59], [1.186, 1.979, 23.694], [5.294, 0.225, 23.271], [4.046, 3.728, 21.687], [5.363, 8.36, 19.418], [3.03, 3.622, 18.026], [6.764, 3.726, 21.879], [3.777, 7.163, 19.417], [5.292, 7.226, 23.265], [8.425, 8.401, 15.757], [5.293, 3.727, 23.272], [7.881, 1.978, 22.164], [9.315, 6.054, 16.611], [0.352, 10.069, 14.785], [1.515, 3.729, 21.881], [8.32, 3.288, 17.659], [7.96, 8.899, 19.996], [9.293, 7.228, 21.675], [6.765, 0.227, 21.877], [2.883, 5.433, 20.094], [3.414, 2.527, 14.861], [6.631, 2.064, 17.735], [0.04, 3.729, 23.27], [6.919, 7.162, 19.5], [2.629, 5.48, 22.164], [1.185, 5.481, 23.688], [9.297, 0.232, 21.68], [7.101, 6.119, 15.125], [4.043, 7.226, 21.68], [6.438, 1.975, 23.691], [4.027, 0.454, 19.536], [2.886, 2.103, 20.101], [0.209, 4.117, 18.463], [9.184, 0.1, 19.506], [7.941, 1.918, 20.005], [2.154, 7.65, 14.968], [2.346, 0.527, 18.317], [2.526, 8.782, 12.658], [0.04, 7.228, 23.262], [2.916, 9.041, 20.04], [1.512, 7.229, 21.87], [3.995, 8.977, 23.637], [7.879, 8.978, 22.156], [10.036, 4.19, 16.509], [5.359, 5.788, 19.63], [6.763, 7.228, 21.869], [1.187, 8.976, 23.687], [9.05, 10.216, 16.137], [9.244, 8.979, 23.632], [3.994, 5.481, 23.642], [8.985, 3.686, 14.813], [10.272, 7.472, 12.509], [7.947, 0.44, 17.684], [1.429, 9.238, 18.562], [4.248, 8.153, 14.014], [1.226, 5.03, 15.897], [2.061, 6.571, 16.689], [7.528, 4.58, 14.223], [1.298, 7.185, 18.427], [3.056, 10.456, 15.65], [5.441, 1.965, 13.237], [1.01, 2.06, 11.713], [3.899, 6.215, 17.381], [0.062, 7.37, 20.26], [0.768, 2.253, 16.465], [10.407, 1.8, 19.53], [8.62, 1.078, 14.79], [0.858, 8.5, 13.745], [3.089, 8.603, 17.463], [5.031, 8.687, 15.748], [6.924, 6.825, 17.451], [5.002, 5.294, 12.818]]}, "structure_after_r2SCAN": {"cell_angstrom": [10.5, 10.5, 29.0], "elements": "O O Si O O O O Si Si O O Si O O O Si O O Si Si Si O O Si O O O Si O O Si Si O O O O O Si Si O O O Si Si O O Si O O Si O O O O O O O O O Si O Si Si O O O O Si Si O O Si Hf O O O Hf Hf O O O Hf O Hf O Hf Hf O O Hf Hf O O O O Hf O O O O Hf Hf O Hf Hf O O O O O O O O O Hf Hf Hf Hf O O O O O Hf O O Hf O O O O Hf O O O Hf Hf O O O Hf O O O O O Sn Sn O Sn Li O O O Sn O Li O O O Sn O O O Sn", "tags": "100010111010110001101101111100110011101101010001000101011110010100001000112212121111212222222122211212122112112211121222122111111112122211221221111111111111111111111", "positions_angstrom": [[9.995, 0.938, 11.48], [0.514, 7.755, 8.104], [7.578, 5.099, 6.143], [5.448, 2.96, 7.497], [10.149, 9.114, 10.268], [6.96, 9.418, 5.926], [8.058, 7.77, 11.217], [6.388, 2.6, 11.904], [2.71, 0.496, 9.52], [1.35, 4.02, 5.558], [0.066, 9.426, 19.612], [0.034, 3.964, 6.543], [1.41, 1.339, 9.84], [2.31, 1.006, 12.818], [3.249, 5.728, 5.789], [6.077, 6.374, 8.396], [7.47, 6.648, 5.569], [10.011, 6.46, 10.003], [9.497, 0.109, 10.211], [3.808, 7.034, 6.553], [2.764, 4.823, 10.41], [4.208, 6.534, 14.334], [5.039, 7.69, 5.724], [8.978, 2.346, 13.549], [4.822, 10.136, 12.966], [6.045, 1.625, 10.606], [1.635, 3.861, 11.056], [4.902, 2.654, 14.568], [6.71, 7.757, 7.829], [0.316, 5.029, 7.734], [6.538, 0.2, 9.902], [3.32, 10.287, 12.399], [4.504, 6.445, 7.927], [2.979, 3.756, 7.63], [7.974, 2.476, 12.256], [3.398, 10.35, 10.817], [6.251, 4.271, 11.871], [4.164, 3.02, 8.454], [9.674, 7.73, 10.988], [4.92, 0.386, 17.442], [4.05, 3.232, 5.306], [2.015, 5.88, 9.414], [5.555, 2.891, 5.89], [4.162, 9.833, 16.447], [9.461, 0.794, 8.737], [3.743, 1.508, 8.862], [9.966, 0.881, 7.207], [7.954, 10.437, 10.554], [0.534, 10.145, 6.895], [2.902, 4.169, 6.038], [2.411, 9.718, 8.634], [6.139, 6.507, 9.993], [6.595, 4.036, 5.378], [5.248, 4.296, 14.504], [0.008, 2.388, 6.93], [10.222, 10.096, 17.271], [5.692, 7.394, 12.313], [3.39, 5.681, 11.632], [5.872, 9.219, 10.302], [0.559, 6.25, 8.745], [9.084, 4.483, 5.977], [7.935, 6.984, 15.809], [1.488, 8.949, 7.548], [4.059, 3.968, 9.796], [8.576, 0.774, 6.397], [6.12, 1.372, 5.715], [6.996, 5.216, 7.678], [7.029, 0.372, 6.651], [6.479, 7.824, 10.902], [2.605, 8.134, 6.662], [6.599, 0.377, 8.276], [6.583, 7.89, 6.205], [1.319, 2.594, 18.149], [5.111, 2.278, 19.098], [6.294, 5.68, 23.324], [1.374, 0.432, 21.518], [4.14, 4.205, 19.113], [2.486, 9.178, 21.8], [7.977, 5.614, 19.641], [9.151, 3.93, 21.32], [0.156, 2.436, 13.412], [5.381, 5.672, 16.17], [5.899, 2.02, 15.628], [8.904, 3.79, 19.188], [3.851, 2.182, 23.289], [1.724, 1.334, 14.901], [-0.101, 0.428, 22.906], [3.904, 0.432, 21.324], [9.1, 2.181, 23.28], [2.488, 2.181, 21.809], [7.735, 5.679, 21.797], [9.098, 5.684, 23.276], [6.295, 9.174, 23.325], [5.475, 4.115, 17.342], [1.042, 2.18, 23.333], [5.15, 0.426, 22.91], [3.902, 3.928, 21.325], [5.281, 8.575, 19.082], [2.657, 4.078, 17.675], [6.621, 3.927, 21.518], [3.658, 7.416, 19.078], [5.149, 7.426, 22.903], [8.358, 8.476, 15.382], [5.149, 3.927, 22.91], [7.737, 2.178, 21.802], [9.192, 6.075, 16.161], [0.356, 10.157, 14.588], [1.372, 3.929, 21.519], [8.126, 3.449, 17.314], [7.854, 9.103, 19.629], [9.149, 7.428, 21.313], [6.622, 0.428, 21.515], [2.776, 5.633, 19.756], [3.312, 2.547, 14.813], [6.479, 2.145, 17.555], [-0.103, 3.929, 22.908], [6.806, 7.362, 19.164], [2.485, 5.681, 21.803], [1.041, 5.682, 23.327], [9.153, 0.433, 21.318], [6.935, 6.256, 14.744], [3.9, 7.427, 21.319], [6.294, 2.176, 23.329], [3.84, 0.629, 19.189], [2.687, 2.321, 19.698], [0.023, 4.327, 18.061], [9.105, 0.219, 19.139], [7.76, 2.12, 19.602], [1.578, 7.545, 15.511], [2.2, 0.723, 17.88], [2.694, 8.839, 12.983], [-0.104, 7.429, 22.9], [2.759, 9.274, 19.726], [1.368, 7.43, 21.508], [3.852, 9.177, 23.275], [7.735, 9.178, 21.795], [9.769, 4.154, 16.086], [5.254, 5.982, 19.297], [6.619, 7.428, 21.508], [1.043, 9.176, 23.325], [8.943, 10.301, 15.796], [9.101, 9.18, 23.27], [3.85, 5.682, 23.28], [8.698, 3.692, 14.416], [10.389, 7.598, 12.448], [7.893, 0.59, 17.339], [1.366, 9.316, 18.111], [4.683, 8.398, 13.858], [1.02, 4.805, 15.456], [1.822, 5.945, 16.807], [7.495, 4.804, 13.686], [1.395, 7.257, 18.287], [3.109, 10.439, 15.349], [5.299, 2.204, 13.039], [1.036, 2.111, 11.619], [3.785, 6.372, 17.103], [0.019, 7.574, 19.97], [0.506, 2.239, 16.226], [10.238, 2.02, 19.189], [8.538, 1.062, 14.368], [0.917, 8.378, 13.925], [3.246, 8.863, 17.376], [5.267, 8.929, 15.646], [6.876, 6.929, 17.108], [4.913, 5.44, 12.782]]}, "run_times": ["melt and quench of 2 cells with the learned potential PET-MAD, 64 runs (165 atoms): 2,043 to 7,352 s each on 4 vCPUs (AMD EPYC, Intel Xeon).", "r²SCAN relaxation, 126 runs (165 atoms): 115 to 735 s each on 16 vCPUs (AMD EPYC, Intel Xeon).", "HSE06 single point, 3 runs (165 atoms): 440 to 572 s each on 16 vCPUs (AMD EPYC)."]}